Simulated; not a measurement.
{"material": "VIr on InAs(001)", "family": "metallic compounds on III–V and II–VI semiconductors", "design": {"semiconductor": "InAs", "face": "(001)", "contact": "VIr"}, "name": "VIr on InAs(001)", "semiconductor": "InAs", "semiconductor_face": "(001)", "contact": "VIr", "contact_structure": "relaxed from COD 2310206", "contact_space_group": "Cmmm", "spin": "none, so any magnetic order is left out", "terminating_element": null, "segregated_element": null, "method": "Periodic cells of alternating semiconductor and contact, each with two interfaces and its own orientation of the contact, which takes the strain. The learned potential PET-MAD chose each cell's endings and arrangement. Our DFT code then relaxed all but the semiconductor's middle in r²SCAN (PAW, 480 eV). A barrier joins r²SCAN's Fermi level to the bulk's HSE06 band edges through the electrostatic potential in that middle, with spin–orbit coupling in the valence edge. It and the interface energy are means of the cell's two interfaces. The interface energy is against the bulk semiconductor and the strained contact, whose strain energy is the learned potential's, at the chemical potentials given, which are in the middle of any range that is left free, and against the pure element for any added atoms. That with no reservoir has each cell at the potentials that favour it least, of those that the two crystals allow. A relaxation has settled once its forces are under 0.12 eV/Å and the next step promises under 0.03 eV, or once they are under 0.35 eV/Å and two steps have gained under 0.03 eV.", "check_against_measurements": {"summary": "This method failed its comparison with measurements on such contacts. Against 47 published barriers of cleanly laid contacts on III–V crystals, nearly all pure metals and two on an antimony-covered face, it was 0.30 eV off (root mean square), and 0.19 eV too low on average. The difference between two contacts on one crystal was 0.22 eV off, which is worse than the 0.17 eV of predicting none, though the difference between two semiconductors under one metal did beat that. These compounds, the ordered alloys and interface energies are unchecked. So these values are this method's, and aren't known to be a real contact's.", "properties": {}}, "notes": ["arsenic's chemical potential is against its layers as r²SCAN relaxed them, which lie much further apart than in grey arsenic", "every interface is clean and at 0 K; the search lets the outer 3 to 4 Å of each crystal mix, which for a reactive metal can take up most or all of the contact, as that may be only 11 Å thick", "the search is short and can miss the lowest arrangement, and the barriers have no image lowering or band bending", "the k-mesh is shifted to leave out the zone's centre, so states at a band's very edge aren't sampled; a negative barrier means that the Fermi level lies in the band, and its size is rough", "VASP supplied the band edges' small steps from the k-mesh to the true extrema, and the spin–orbit shift"], "caution": "Some of these results are doubtful; see the notes after them.", "electron_barrier_eV": -0.39, "hole_barrier_eV": 0.64, "hse06_band_gap_eV": 0.25, "interface_energy_J_per_m2": 1.24, "interface_energy_with_no_reservoir_J_per_m2": 1.46, "values_are": "means over the cells", "cells_without_a_result": 0, "barrier_standard_error_eV": 0.11, "barrier_standard_error_is": "from the difference between a cell's two interfaces", "chemical_potentials_against_the_elements_eV": {"In": -0.39, "As": -0.39, "V": -0.61, "Ir": -0.61}, "cells": [{"contact_face": "(110)", "contact_strains_percent": [2.4, -2.3], "area_angstrom2": 74.6, "formula": "As33In28Ir36V36", "electron_barrier_eV": -0.4, "hole_barrier_eV": 0.65, "interface_energy_J_per_m2": 1.26, "rough_electron_barriers_at_the_semiconductors_upper_and_lower_faces_from_the_field_in_its_middle_eV": [-0.63, -0.17], "k_mesh": [4, 4, 1], "largest_force_eV_per_angstrom": 0.096, "relaxation_settled": true, "thickest_mixed_layer_angstrom": 0.0, "contact_atoms": 72, "contact_atoms_over_3.6_angstrom_from_the_semiconductors": 48, "structure_from_the_learned_potential": {"lattice_angstrom": [[8.638, 0.0, 0.0], [0.0, 8.638, 0.0], [0.711, -4.652, 35.88]], "species": ["V", "V", "V", "V", "V", "V", "Ir", "Ir", "Ir", "Ir", "Ir", "Ir", "Ir", "Ir", "Ir", "Ir", "Ir", "Ir", "V", "V", "V", "V", "V", "V", "As", "As", "As", "As", "In", "In", "In", "In", "As", "As", "As", "As", "In", "In", "In", "In", "As", "As", "As", "As", "In", "In", "In", "In", "As", "As", "As", "As", "In", "In", "In", "In", "As", "As", "As", "As", "In", "In", "In", "In", "As", "As", "As", "As", "In", "In", "In", "In", "As", "As", "As", "As", "In", "In", "In", "In", "As", "As", "As", "As", "As", "V", "V", "V", "V", "V", "V", "Ir", "Ir", "Ir", "Ir", "Ir", "Ir", "Ir", "Ir", "Ir", "Ir", "Ir", "Ir", "V", "V", "V", "V", "V", "V", "V", "V", "V", "V", "V", "V", "Ir", "Ir", "Ir", "Ir", "Ir", "Ir", "Ir", "Ir", "Ir", "Ir", "Ir", "Ir", "V", "V", "V", "V", "V", "V"], "cartesian_positions_angstrom": [[7.921, 2.359, -13.866], [5.039, 6.678, -13.87], [7.921, 6.678, -13.871], [5.04, 2.358, -13.865], [2.16, 2.349, -13.846], [2.161, 6.669, -13.851], [6.48, 4.503, -13.5], [6.481, 0.183, -13.498], [3.583, 4.504, -13.48], [0.741, 4.504, -13.481], [3.583, 0.183, -13.478], [0.741, 0.184, -13.478], [6.484, 2.279, -11.71], [6.483, 6.598, -11.712], [3.599, 2.346, -11.698], [3.599, 6.665, -11.7], [0.728, 6.665, -11.699], [0.727, 2.347, -11.697], [4.99, 0.23, -11.284], [4.99, 4.55, -11.287], [7.971, 4.553, -11.288], [7.971, 0.233, -11.285], [2.164, 0.195, -10.932], [2.165, 4.514, -10.933], [2.162, 6.683, -9.684], [2.162, 2.364, -9.682], [6.482, 3.49, -9.568], [6.482, 7.805, -9.568], [0.18, 4.384, -8.469], [0.179, 0.065, -8.468], [4.144, 4.393, -8.469], [4.144, 0.074, -8.468], [4.294, 6.524, -6.879], [4.294, 2.205, -6.879], [0.027, 6.514, -6.879], [0.027, 2.196, -6.879], [6.478, 2.16, -5.344], [6.478, 6.478, -5.344], [2.16, 2.16, -5.344], [2.16, 6.478, -5.344], [6.478, 4.319, -3.818], [6.478, 0.0, -3.818], [2.16, 4.319, -3.818], [2.16, 0.0, -3.818], [0.0, 0.0, -2.29], [0.0, 4.319, -2.29], [4.319, 0.0, -2.29], [4.319, 4.319, -2.29], [0.0, 2.16, -0.764], [0.0, 6.478, -0.764], [4.319, 2.16, -0.764], [4.319, 6.478, -0.764], [2.16, 6.478, 0.764], [2.16, 2.16, 0.764], [6.478, 6.478, 0.764], [6.478, 2.16, 0.764], [2.16, 0.0, 2.29], [2.16, 4.319, 2.29], [6.478, 0.0, 2.29], [6.478, 4.319, 2.29], [4.319, 4.319, 3.818], [4.319, 0.0, 3.818], [0.0, 4.319, 3.818], [0.0, 0.0, 3.818], [4.319, 6.478, 5.344], [4.319, 2.16, 5.344], [0.0, 6.478, 5.344], [0.0, 2.16, 5.344], [6.479, 2.123, 6.852], [6.487, 6.548, 6.841], [2.157, 2.123, 6.853], [2.15, 6.545, 6.842], [6.431, 4.342, 8.341], [2.196, 4.341, 8.346], [6.64, 8.641, 8.46], [2.001, 8.64, 8.457], [4.32, 0.132, 9.66], [8.63, 4.1, 9.749], [4.315, 4.571, 9.913], [0.006, 8.611, 10.408], [4.315, 2.287, 11.416], [7.086, 2.267, 11.451], [1.54, 2.272, 11.453], [4.313, 6.755, 11.478], [8.632, 5.86, 11.727], [8.631, 3.464, 13.101], [8.634, 7.772, 13.2], [2.839, 3.445, 13.244], [5.79, 3.446, 13.241], [2.856, 7.723, 13.273], [5.766, 7.727, 13.274], [7.189, 1.158, 13.684], [1.436, 1.159, 13.684], [4.313, 1.182, 13.701], [4.314, 5.502, 13.719], [7.178, 5.563, 13.71], [1.445, 5.562, 13.712], [7.197, 3.386, 15.458], [1.427, 3.387, 15.458], [4.313, 7.714, 15.472], [4.313, 3.383, 15.482], [1.431, 7.698, 15.51], [7.192, 7.698, 15.512], [2.867, 1.221, 15.843], [5.757, 1.222, 15.847], [8.63, 1.222, 15.848], [8.629, 5.529, 15.876], [2.882, 5.527, 15.877], [5.742, 5.527, 15.881], [5.756, 2.721, 17.633], [5.755, 7.037, 17.653], [2.87, 2.721, 17.628], [2.871, 7.037, 17.648], [-0.009, 2.719, 17.636], [-0.009, 7.032, 17.659], [7.192, 4.859, 18.017], [7.193, 0.551, 18.007], [4.312, 4.862, 18.018], [4.312, 0.545, 17.999], [1.434, 4.858, 18.01], [1.433, 0.55, 18.0], [7.193, 2.68, 19.875], [7.192, 7.001, 19.881], [4.309, 2.681, 19.867], [4.309, 7.004, 19.878], [1.439, 2.682, 19.869], [1.44, 7.004, 19.875], [5.738, 4.825, 20.25], [5.737, 0.509, 20.242], [2.873, 4.832, 20.243], [2.873, 0.517, 20.235], [0.008, 4.826, 20.25], [0.007, 0.509, 20.243]]}, "structure_relaxed_in_r2scan": {"lattice_angstrom": [[8.638, 0.0, 0.0], [0.0, 8.638, 0.0], [0.716, -4.582, 35.884]], "species": ["V", "V", "V", "V", "V", "V", "Ir", "Ir", "Ir", "Ir", "Ir", "Ir", "Ir", "Ir", "Ir", "Ir", "Ir", "Ir", "V", "V", "V", "V", "V", "V", "As", "As", "As", "As", "In", "In", "In", "In", "As", "As", "As", "As", "In", "In", "In", "In", "As", "As", "As", "As", "In", "In", "In", "In", "As", "As", "As", "As", "In", "In", "In", "In", "As", "As", "As", "As", "In", "In", "In", "In", "As", "As", "As", "As", "In", "In", "In", "In", "As", "As", "As", "As", "In", "In", "In", "In", "As", "As", "As", "As", "As", "V", "V", "V", "V", "V", "V", "Ir", "Ir", "Ir", "Ir", "Ir", "Ir", "Ir", "Ir", "Ir", "Ir", "Ir", "Ir", "V", "V", "V", "V", "V", "V", "V", "V", "V", "V", "V", "V", "Ir", "Ir", "Ir", "Ir", "Ir", "Ir", "Ir", "Ir", "Ir", "Ir", "Ir", "Ir", "V", "V", "V", "V", "V", "V"], "cartesian_positions_angstrom": [[7.916, 2.345, -13.879], [5.045, 6.663, -13.881], [7.916, 6.663, -13.882], [5.046, 2.345, -13.878], [2.161, 2.339, -13.867], [2.162, 6.657, -13.87], [6.481, 4.482, -13.478], [6.481, 0.163, -13.477], [3.584, 4.499, -13.478], [0.739, 4.498, -13.48], [3.584, 0.178, -13.48], [0.739, 0.179, -13.479], [6.481, 2.261, -11.687], [6.48, 6.58, -11.689], [3.574, 2.35, -11.699], [3.574, 6.67, -11.7], [0.749, 6.67, -11.702], [0.748, 2.351, -11.699], [4.964, 0.269, -11.302], [4.965, 4.589, -11.302], [7.996, 4.589, -11.302], [7.996, 0.27, -11.301], [2.161, 0.188, -10.893], [2.162, 4.507, -10.895], [2.161, 6.683, -9.666], [2.161, 2.365, -9.664], [6.48, 3.536, -9.582], [6.48, 7.853, -9.582], [0.215, 4.404, -8.486], [0.215, 0.085, -8.486], [4.107, 4.404, -8.486], [4.106, 0.085, -8.487], [4.302, 6.538, -6.875], [4.302, 2.219, -6.874], [0.018, 6.538, -6.874], [0.018, 2.219, -6.874], [6.478, 2.16, -5.344], [6.478, 6.478, -5.344], [2.16, 2.16, -5.344], [2.16, 6.478, -5.344], [6.478, 4.319, -3.818], [6.478, 0.0, -3.818], [2.16, 4.319, -3.818], [2.16, 0.0, -3.818], [0.0, 0.0, -2.29], [0.0, 4.319, -2.29], [4.319, 0.0, -2.29], [4.319, 4.319, -2.29], [0.0, 2.16, -0.764], [0.0, 6.478, -0.764], [4.319, 2.16, -0.764], [4.319, 6.478, -0.764], [2.16, 6.478, 0.764], [2.16, 2.16, 0.764], [6.478, 6.478, 0.764], [6.478, 2.16, 0.764], [2.16, 0.0, 2.29], [2.16, 4.319, 2.29], [6.478, 0.0, 2.29], [6.478, 4.319, 2.29], [4.319, 4.319, 3.818], [4.319, 0.0, 3.818], [0.0, 4.319, 3.818], [0.0, 0.0, 3.818], [4.319, 6.478, 5.344], [4.319, 2.16, 5.344], [0.0, 6.478, 5.344], [0.0, 2.16, 5.344], [6.478, 2.085, 6.878], [6.487, 6.529, 6.869], [2.16, 2.086, 6.878], [2.152, 6.529, 6.869], [6.448, 4.31, 8.352], [2.189, 4.31, 8.353], [6.652, 8.613, 8.483], [1.988, 8.613, 8.483], [4.32, 0.168, 9.688], [8.637, 4.067, 9.798], [4.319, 4.604, 9.913], [0.002, 8.57, 10.492], [4.317, 2.326, 11.397], [7.062, 2.233, 11.458], [1.575, 2.233, 11.458], [4.318, 6.758, 11.486], [8.636, 5.798, 11.738], [8.637, 3.453, 13.038], [8.637, 7.764, 13.242], [2.834, 3.443, 13.262], [5.802, 3.443, 13.262], [2.882, 7.714, 13.309], [5.755, 7.714, 13.31], [7.186, 1.117, 13.668], [1.451, 1.118, 13.669], [4.318, 1.152, 13.679], [4.318, 5.474, 13.731], [7.184, 5.547, 13.707], [1.451, 5.547, 13.706], [7.195, 3.386, 15.438], [1.44, 3.386, 15.437], [4.318, 7.726, 15.471], [4.318, 3.379, 15.482], [1.432, 7.704, 15.519], [7.204, 7.705, 15.52], [2.875, 1.241, 15.865], [5.761, 1.24, 15.866], [8.637, 1.254, 15.854], [8.637, 5.524, 15.883], [2.886, 5.542, 15.905], [5.75, 5.54, 15.906], [5.763, 2.737, 17.636], [5.763, 7.056, 17.656], [2.873, 2.738, 17.636], [2.873, 7.057, 17.656], [-0.002, 2.738, 17.634], [-0.002, 7.044, 17.636], [7.197, 4.89, 18.002], [7.2, 0.589, 17.99], [4.318, 4.9, 17.998], [4.318, 0.58, 17.985], [1.439, 4.891, 17.998], [1.435, 0.589, 17.986], [7.197, 2.721, 19.898], [7.198, 7.043, 19.899], [4.317, 2.723, 19.883], [4.317, 7.045, 19.897], [1.438, 2.723, 19.888], [1.438, 7.046, 19.89], [5.748, 4.884, 20.256], [5.749, 0.567, 20.249], [2.878, 4.891, 20.265], [2.877, 0.574, 20.258], [0.009, 4.886, 20.253], [0.008, 0.566, 20.248]]}}, {"contact_face": "(010)", "contact_strains_percent": [-2.8, -4.9], "area_angstrom2": 74.6, "formula": "As33In28Ir41V40", "electron_barrier_eV": -0.25, "hole_barrier_eV": 0.5, "interface_energy_J_per_m2": 0.92, "rough_electron_barriers_at_the_semiconductors_upper_and_lower_faces_from_the_field_in_its_middle_eV": [-0.12, -0.38], "k_mesh": [4, 2, 1], "largest_force_eV_per_angstrom": 0.108, "relaxation_settled": true, "thickest_mixed_layer_angstrom": 0.2, "contact_atoms": 81, "contact_atoms_over_3.6_angstrom_from_the_semiconductors": 49, "structure_from_the_learned_potential": {"lattice_angstrom": [[4.319, 4.319, 0.0], [-8.638, 8.638, 0.0], [0.219, -3.175, 37.489]], "species": ["V", "V", "V", "V", "V", "V", "V", "V", "V", "V", "Ir", "Ir", "Ir", "Ir", "As", "Ir", "As", "As", "As", "As", "In", "In", "In", "In", "As", "As", "As", "As", "In", "In", "In", "In", "As", "As", "As", "As", "In", "In", "In", "In", "As", "As", "As", "As", "In", "In", "In", "In", "As", "As", "As", "As", "In", "In", "In", "In", "As", "As", "As", "As", "In", "In", "In", "In", "As", "As", "As", "As", "In", "In", "In", "In", "As", "Ir", "As", "Ir", "As", "As", "Ir", "Ir", "Ir", "Ir", "V", "V", "V", "V", "V", "V", "V", "V", "V", "V", "Ir", "Ir", "Ir", "Ir", "Ir", "Ir", "Ir", "Ir", "Ir", "Ir", "V", "V", "V", "V", "V", "V", "V", "V", "V", "V", "Ir", "Ir", "Ir", "Ir", "Ir", "Ir", "Ir", "Ir", "Ir", "Ir", "V", "V", "V", "V", "V", "V", "V", "V", "V", "V", "Ir", "Ir", "Ir", "Ir", "Ir", "Ir", "Ir", "Ir", "Ir", "Ir"], "cartesian_positions_angstrom": [[2.177, 4.493, -12.698], [-2.083, 8.547, -12.691], [1.361, 1.782, -12.563], [-5.689, 6.976, -12.541], [-2.955, 5.868, -12.626], [-1.252, 2.808, -12.627], [-0.412, 5.318, -12.565], [0.532, 7.672, -12.563], [-4.795, 9.718, -12.414], [-3.823, 12.027, -12.431], [0.53, 3.611, -10.906], [-4.782, 5.116, -10.949], [-0.344, 0.95, -10.886], [-3.905, 7.776, -10.964], [-6.465, 8.693, -10.641], [-2.131, 4.351, -10.657], [-2.858, 10.102, -10.597], [2.913, 2.944, -10.61], [-1.541, 6.899, -10.648], [1.608, 6.117, -10.656], [-0.429, 4.333, -8.451], [-3.884, 4.305, -8.484], [-4.318, 8.528, -8.416], [4.323, 4.378, -8.366], [0.005, 2.223, -6.864], [0.004, 6.484, -6.93], [-4.324, 6.4, -6.873], [-4.319, 10.767, -6.945], [-6.478, 6.478, -5.344], [2.16, 2.16, -5.344], [-2.16, 2.16, -5.344], [-2.16, 6.478, -5.344], [-6.478, 8.638, -3.818], [2.16, 4.319, -3.818], [-2.16, 4.319, -3.818], [-2.16, 8.638, -3.818], [-4.319, 4.319, -2.29], [-4.319, 8.638, -2.29], [4.319, 4.319, -2.29], [0.0, 4.319, -2.29], [-4.319, 6.478, -0.764], [-4.319, 10.797, -0.764], [0.0, 2.16, -0.764], [0.0, 6.478, -0.764], [-2.16, 2.16, 0.764], [-2.16, 6.478, 0.764], [-6.478, 6.478, 0.764], [2.16, 2.16, 0.764], [-2.16, 4.319, 2.29], [-2.16, 8.638, 2.29], [-6.478, 8.638, 2.29], [2.16, 4.319, 2.29], [4.319, 4.319, 3.818], [0.0, 4.319, 3.818], [0.0, 8.638, 3.818], [-4.319, 8.638, 3.818], [0.0, 2.16, 5.344], [0.0, 6.478, 5.344], [-4.319, 6.478, 5.344], [-4.319, 10.797, 5.344], [-6.461, 6.476, 6.877], [2.139, 2.142, 6.872], [2.191, 6.476, 6.852], [-2.192, 6.496, 6.856], [-2.128, 4.324, 8.368], [-6.517, 8.633, 8.428], [2.235, 4.315, 8.432], [-2.202, 8.638, 8.433], [0.07, 4.922, 9.809], [-4.378, 9.052, 9.946], [0.006, 8.163, 9.83], [-4.3, 12.71, 10.07], [1.872, 2.727, 11.957], [-4.32, 10.693, 12.172], [-1.321, 3.802, 12.089], [-0.298, 6.369, 12.098], [-2.813, 7.01, 12.166], [-1.79, 10.044, 12.188], [2.381, 5.473, 12.282], [-5.227, 8.084, 12.394], [-7.863, 9.037, 12.546], [-3.73, 4.652, 12.333], [0.541, 4.649, 13.882], [-3.459, 8.921, 14.031], [-0.254, 2.236, 13.909], [-1.124, 8.073, 14.042], [3.202, 3.801, 13.95], [-5.999, 9.854, 14.027], [-7.02, 7.136, 14.115], [-1.922, 5.512, 14.107], [1.325, 7.183, 13.996], [-4.427, 6.342, 14.205], [-3.628, 4.59, 15.95], [-1.057, 3.748, 15.824], [-1.91, 9.829, 16.045], [-4.497, 10.728, 15.873], [1.534, 2.941, 15.744], [-0.17, 6.325, 15.878], [2.403, 5.509, 15.75], [-2.747, 7.217, 16.034], [-5.353, 8.136, 15.911], [-7.952, 9.011, 15.656], [-1.753, 5.305, 17.691], [0.746, 4.533, 17.703], [-4.48, 6.36, 17.646], [-2.916, 11.781, 17.599], [3.182, 3.899, 17.658], [-0.927, 7.974, 17.676], [-2.622, 2.727, 17.709], [-3.738, 9.055, 17.645], [-6.391, 10.003, 17.64], [-0.183, 2.052, 17.691], [-0.188, 6.36, 19.505], [2.411, 5.498, 19.669], [-2.769, 7.227, 19.309], [-5.376, 8.108, 19.339], [-7.941, 8.962, 19.542], [-1.059, 3.768, 19.633], [1.562, 2.911, 19.639], [-3.634, 4.631, 19.392], [-1.919, 9.835, 19.276], [-4.498, 10.709, 19.414], [1.374, 7.402, 21.313], [-0.131, 1.995, 21.299], [-1.166, 8.192, 21.259], [-3.576, 8.911, 21.24], [-6.042, 9.671, 21.274], [-2.087, 5.66, 21.277], [0.602, 4.735, 21.301], [-4.535, 6.376, 21.246], [-6.954, 7.105, 21.259], [3.422, 3.628, 21.304], [-1.067, 3.776, 22.972], [1.565, 2.913, 22.944], [-3.684, 4.641, 23.228], [-1.911, 9.823, 23.169], [-4.456, 10.682, 23.166], [2.408, 5.503, 22.932], [-7.929, 8.96, 23.052], [-0.205, 6.369, 23.101], [-2.797, 7.224, 23.163], [-5.342, 8.098, 23.144]]}, "structure_relaxed_in_r2scan": {"lattice_angstrom": [[4.319, 4.319, 0.0], [-8.638, 8.638, 0.0], [0.201, -3.142, 37.607]], "species": ["V", "V", "V", "V", "V", "V", "V", "V", "V", "V", "Ir", "Ir", "Ir", "Ir", "As", "Ir", "As", "As", "As", "As", "In", "In", "In", "In", "As", "As", "As", "As", "In", "In", "In", "In", "As", "As", "As", "As", "In", "In", "In", "In", "As", "As", "As", "As", "In", "In", "In", "In", "As", "As", "As", "As", "In", "In", "In", "In", "As", "As", "As", "As", "In", "In", "In", "In", "As", "As", "As", "As", "In", "In", "In", "In", "As", "Ir", "As", "Ir", "As", "As", "Ir", "Ir", "Ir", "Ir", "V", "V", "V", "V", "V", "V", "V", "V", "V", "V", "Ir", "Ir", "Ir", "Ir", "Ir", "Ir", "Ir", "Ir", "Ir", "Ir", "V", "V", "V", "V", "V", "V", "V", "V", "V", "V", "Ir", "Ir", "Ir", "Ir", "Ir", "Ir", "Ir", "Ir", "Ir", "Ir", "V", "V", "V", "V", "V", "V", "V", "V", "V", "V", "Ir", "Ir", "Ir", "Ir", "Ir", "Ir", "Ir", "Ir", "Ir", "Ir"], "cartesian_positions_angstrom": [[2.229, 4.48, -12.711], [-2.185, 8.618, -12.793], [1.359, 1.779, -12.716], [-5.613, 6.912, -12.773], [-3.089, 6.034, -12.69], [-1.242, 2.737, -12.618], [-0.504, 5.303, -12.593], [0.446, 7.816, -12.621], [-4.728, 9.576, -12.714], [-3.816, 12.014, -12.643], [0.55, 3.637, -10.989], [-4.824, 5.128, -10.969], [-0.205, 0.927, -10.891], [-4.023, 7.792, -10.953], [-6.432, 8.679, -10.961], [-2.146, 4.37, -10.758], [-2.919, 10.098, -10.797], [2.984, 2.958, -10.746], [-1.651, 6.94, -10.695], [1.758, 6.122, -10.616], [-0.401, 4.318, -8.543], [-3.812, 4.311, -8.527], [-4.219, 8.509, -8.384], [4.234, 4.453, -8.35], [-0.009, 2.272, -6.826], [0.005, 6.479, -6.957], [-4.315, 6.374, -6.843], [-4.316, 10.794, -6.956], [-6.478, 6.478, -5.344], [2.16, 2.16, -5.344], [-2.16, 2.16, -5.344], [-2.16, 6.478, -5.344], [-6.478, 8.638, -3.818], [2.16, 4.319, -3.818], [-2.16, 4.319, -3.818], [-2.16, 8.638, -3.818], [-4.319, 4.319, -2.29], [-4.319, 8.638, -2.29], [4.319, 4.319, -2.29], [0.0, 4.319, -2.29], [-4.319, 6.478, -0.764], [-4.319, 10.797, -0.764], [0.0, 2.16, -0.764], [0.0, 6.478, -0.764], [-2.16, 2.16, 0.764], [-2.16, 6.478, 0.764], [-6.478, 6.478, 0.764], [2.16, 2.16, 0.764], [-2.16, 4.319, 2.29], [-2.16, 8.638, 2.29], [-6.478, 8.638, 2.29], [2.16, 4.319, 2.29], [4.319, 4.319, 3.818], [0.0, 4.319, 3.818], [0.0, 8.638, 3.818], [-4.319, 8.638, 3.818], [0.0, 2.16, 5.344], [0.0, 6.478, 5.344], [-4.319, 6.478, 5.344], [-4.319, 10.797, 5.344], [-6.451, 6.435, 6.882], [2.133, 2.152, 6.869], [2.191, 6.48, 6.862], [-2.193, 6.498, 6.887], [-2.124, 4.315, 8.382], [-6.504, 8.617, 8.371], [2.196, 4.321, 8.415], [-2.182, 8.632, 8.484], [0.054, 4.943, 9.854], [-4.406, 9.135, 9.932], [0.049, 8.231, 9.935], [-4.304, 12.538, 9.961], [1.782, 2.859, 12.077], [-4.436, 10.777, 12.165], [-1.314, 3.723, 12.131], [-0.274, 6.376, 12.171], [-2.897, 7.031, 12.118], [-1.872, 10.121, 12.184], [2.38, 5.505, 12.255], [-5.314, 8.155, 12.355], [-7.917, 9.104, 12.393], [-3.73, 4.655, 12.451], [0.678, 4.59, 13.926], [-3.619, 9.06, 13.972], [-0.209, 2.131, 14.012], [-1.247, 8.114, 13.919], [3.272, 3.839, 14.044], [-6.122, 9.916, 14.079], [-7.164, 7.352, 14.085], [-1.875, 5.52, 14.046], [1.376, 7.092, 14.015], [-4.563, 6.474, 14.156], [-3.687, 4.646, 15.748], [-1.096, 3.814, 15.779], [-1.933, 9.858, 15.842], [-4.51, 10.736, 15.929], [1.509, 2.968, 15.882], [-0.222, 6.398, 15.805], [2.368, 5.557, 15.86], [-2.792, 7.26, 15.828], [-5.366, 8.169, 15.901], [-7.986, 9.025, 15.896], [-1.984, 5.535, 17.672], [0.536, 4.743, 17.642], [-4.447, 6.316, 17.659], [-2.733, 11.554, 17.65], [3.212, 3.871, 17.631], [-1.03, 8.091, 17.684], [-2.871, 3.014, 17.668], [-3.57, 8.924, 17.683], [-6.26, 9.879, 17.654], [-0.293, 2.176, 17.65], [-0.215, 6.397, 19.565], [2.371, 5.54, 19.434], [-2.815, 7.273, 19.569], [-5.39, 8.141, 19.416], [-7.99, 9.011, 19.379], [-1.07, 3.807, 19.527], [1.508, 2.96, 19.402], [-3.67, 4.674, 19.58], [-1.943, 9.866, 19.502], [-4.529, 10.742, 19.375], [1.586, 7.184, 21.304], [-0.12, 2.007, 21.284], [-1.118, 8.162, 21.298], [-3.787, 9.114, 21.291], [-6.281, 9.898, 21.301], [-1.918, 5.497, 21.303], [0.758, 4.593, 21.297], [-4.638, 6.49, 21.298], [-7.2, 7.362, 21.291], [3.282, 3.785, 21.294], [-1.074, 3.796, 23.079], [1.52, 2.969, 23.187], [-3.694, 4.664, 23.028], [-1.953, 9.867, 23.102], [-4.504, 10.752, 23.197], [2.393, 5.539, 23.147], [-7.986, 9.032, 23.212], [-0.209, 6.374, 23.052], [-2.827, 7.265, 23.01], [-5.389, 8.169, 23.15]]}}, {"contact_face": "(021)", "contact_strains_percent": [0.2, -1.5], "area_angstrom2": 74.6, "formula": "As36In32Ir36V36", "electron_barrier_eV": -0.52, "hole_barrier_eV": 0.77, "interface_energy_J_per_m2": 1.55, "rough_electron_barriers_at_the_semiconductors_upper_and_lower_faces_from_the_field_in_its_middle_eV": [-0.32, -0.72], "k_mesh": [4, 4, 1], "largest_force_eV_per_angstrom": 0.085, "relaxation_settled": true, "thickest_mixed_layer_angstrom": 0.1, "contact_atoms": 72, "contact_atoms_over_3.6_angstrom_from_the_semiconductors": 46, "structure_from_the_learned_potential": {"lattice_angstrom": [[-8.638, 0.0, 0.0], [-4.319, -8.638, 0.0], [-1.571, 3.973, 38.567]], "species": ["Ir", "Ir", "Ir", "V", "V", "V", "V", "V", "V", "Ir", "Ir", "Ir", "Ir", "Ir", "Ir", "V", "V", "V", "V", "Ir", "V", "Ir", "V", "Ir", "As", "As", "V", "As", "As", "In", "In", "In", "In", "As", "As", "As", "As", "In", "In", "In", "In", "As", "As", "As", "As", "In", "In", "In", "In", "As", "As", "As", "As", "In", "In", "In", "In", "As", "As", "As", "As", "In", "In", "In", "In", "As", "As", "As", "As", "In", "In", "In", "In", "As", "As", "As", "As", "In", "In", "In", "In", "As", "As", "As", "As", "In", "In", "In", "In", "As", "As", "As", "As", "Ir", "Ir", "Ir", "V", "V", "V", "V", "V", "Ir", "Ir", "Ir", "Ir", "Ir", "Ir", "V", "V", "V", "V", "V", "V", "Ir", "Ir", "Ir", "Ir", "Ir", "Ir", "V", "V", "V", "V", "V", "V", "Ir", "Ir", "Ir", "Ir", "Ir", "Ir", "V", "V", "V", "V", "V", "V", "Ir", "Ir", "Ir"], "cartesian_positions_angstrom": [[-7.126, -3.638, -17.132], [-2.806, -0.786, -17.08], [-11.455, -6.532, -17.049], [-5.145, -5.346, -16.952], [-9.446, -2.491, -16.946], [-5.134, -7.703, -16.933], [-9.45, -4.854, -16.944], [-5.128, -1.953, -16.937], [-9.445, -8.222, -16.905], [-3.134, -3.674, -16.806], [-7.47, -0.772, -16.797], [-7.458, -6.544, -16.799], [-5.332, -3.656, -14.996], [-1.046, -0.764, -14.973], [-9.654, -6.527, -14.923], [-7.66, -4.812, -14.887], [-7.607, -2.422, -14.784], [-11.968, -7.717, -14.773], [-3.392, -5.323, -14.752], [-5.657, -0.786, -14.7], [-7.708, -8.274, -14.72], [-5.714, -6.572, -14.671], [-3.31, -2.091, -14.713], [-9.987, -3.652, -14.664], [-7.876, -6.382, -12.911], [-9.157, -2.05, -12.882], [-6.36, -8.415, -12.734], [-4.153, -1.089, -12.641], [-4.3, -6.641, -12.58], [-5.95, -4.152, -12.486], [-10.385, -5.218, -12.449], [-6.934, -0.342, -12.298], [-2.258, -2.045, -10.745], [-6.457, -8.214, -10.009], [-6.47, -3.462, -9.928], [-10.812, -4.482, -9.917], [-6.532, -0.914, -9.77], [-4.282, -0.045, -8.464], [-0.075, -0.075, -8.401], [-8.604, -4.296, -8.42], [-4.408, -4.299, -8.385], [-4.318, -6.503, -6.935], [-8.641, -6.499, -6.953], [-8.665, -2.189, -6.843], [-4.288, -2.15, -6.863], [-6.478, -2.16, -5.344], [-2.16, -2.16, -5.344], [-6.478, -6.478, -5.344], [-10.797, -6.478, -5.344], [-6.478, 0.0, -3.818], [-2.16, 0.0, -3.818], [-6.478, -4.319, -3.818], [-2.16, -4.319, -3.818], [-4.319, -4.319, -2.29], [-8.638, -4.319, -2.29], [-8.638, 0.0, -2.29], [-4.319, 0.0, -2.29], [-4.319, -2.16, -0.764], [-8.638, -2.16, -0.764], [-4.319, -6.478, -0.764], [-8.638, -6.478, -0.764], [-10.797, -6.478, 0.764], [-6.478, -6.478, 0.764], [-6.478, -2.16, 0.764], [-2.16, -2.16, 0.764], [-2.16, -4.319, 2.29], [-6.478, -4.319, 2.29], [-6.478, 0.0, 2.29], [-2.16, 0.0, 2.29], [-4.319, 0.0, 3.818], [0.0, 0.0, 3.818], [-4.319, -4.319, 3.818], [-8.638, -4.319, 3.818], [-8.638, -6.478, 5.344], [-4.319, -6.478, 5.344], [-4.319, -2.16, 5.344], [-8.638, -2.16, 5.344], [-2.113, -2.142, 6.932], [-6.51, -2.0, 6.827], [-10.804, -6.485, 6.849], [-6.48, -6.564, 6.826], [-6.598, -4.286, 8.157], [-10.422, -4.396, 8.394], [-10.921, -8.578, 8.505], [-6.356, -8.582, 8.55], [-4.224, -4.231, 9.167], [-8.646, -8.453, 9.869], [-8.141, -4.755, 10.25], [-4.28, -8.48, 10.369], [-4.331, -2.283, 10.966], [-4.879, -5.65, 11.29], [-9.329, -2.567, 11.344], [-9.499, -7.075, 12.111], [-7.106, -5.374, 12.765], [-2.786, -2.601, 12.866], [-11.547, -8.299, 12.92], [-5.176, -3.679, 12.959], [-5.254, -1.333, 12.988], [-9.464, -4.549, 13.012], [-5.205, -7.211, 13.061], [-0.88, -0.831, 13.071], [-3.138, -5.437, 13.148], [-7.521, -2.564, 13.154], [-7.537, -8.245, 13.163], [-5.398, -5.445, 14.992], [-9.711, -2.586, 14.999], [-9.733, -8.3, 15.036], [-7.757, -6.611, 15.027], [-3.403, -1.362, 15.05], [-3.399, -3.761, 15.072], [-7.708, -4.246, 15.072], [-7.725, -0.887, 15.106], [-12.023, -7.109, 15.125], [-5.703, -2.563, 15.28], [-10.038, -5.421, 15.326], [-5.732, -8.321, 15.356], [-3.614, -5.431, 17.16], [-7.914, -8.309, 17.149], [-7.912, -2.567, 17.151], [-10.252, -7.132, 17.298], [-1.618, -1.4, 17.302], [-5.939, -4.26, 17.299], [-10.254, -3.751, 17.291], [-5.94, -6.603, 17.309], [-5.933, -0.847, 17.267], [-8.253, -5.437, 17.449], [-12.582, -8.317, 17.452], [-3.94, -2.557, 17.431], [-10.461, -5.436, 19.322], [-6.137, -8.318, 19.308], [-6.134, -2.554, 19.314], [-8.471, -7.142, 19.46], [-8.471, -1.391, 19.451], [-4.158, -4.253, 19.46], [-8.471, -3.743, 19.463], [-4.153, -6.598, 19.449], [-4.145, -0.859, 19.452], [-6.491, -5.436, 19.621], [-10.803, -8.316, 19.598], [-2.174, -2.568, 19.614]]}, "structure_relaxed_in_r2scan": {"lattice_angstrom": [[-8.638, 0.0, 0.0], [-4.319, -8.638, 0.0], [-1.542, 3.981, 38.586]], "species": ["Ir", "Ir", "Ir", "V", "V", "V", "V", "V", "V", "Ir", "Ir", "Ir", "Ir", "Ir", "Ir", "V", "V", "V", "V", "Ir", "V", "Ir", "V", "Ir", "As", "As", "V", "As", "As", "In", "In", "In", "In", "As", "As", "As", "As", "In", "In", "In", "In", "As", "As", "As", "As", "In", "In", "In", "In", "As", "As", "As", "As", "In", "In", "In", "In", "As", "As", "As", "As", "In", "In", "In", "In", "As", "As", "As", "As", "In", "In", "In", "In", "As", "As", "As", "As", "In", "In", "In", "In", "As", "As", "As", "As", "In", "In", "In", "In", "As", "As", "As", "As", "Ir", "Ir", "Ir", "V", "V", "V", "V", "V", "Ir", "Ir", "Ir", "Ir", "Ir", "Ir", "V", "V", "V", "V", "V", "V", "Ir", "Ir", "Ir", "Ir", "Ir", "Ir", "V", "V", "V", "V", "V", "V", "Ir", "Ir", "Ir", "Ir", "Ir", "Ir", "V", "V", "V", "V", "V", "V", "Ir", "Ir", "Ir"], "cartesian_positions_angstrom": [[-7.149, -3.658, -17.117], [-2.816, -0.811, -17.054], [-11.464, -6.558, -17.02], [-5.15, -5.378, -16.985], [-9.465, -2.52, -16.969], [-5.157, -7.718, -16.956], [-9.472, -4.856, -16.942], [-5.131, -1.956, -16.95], [-9.461, -8.254, -16.933], [-3.137, -3.699, -16.836], [-7.485, -0.781, -16.793], [-7.476, -6.574, -16.815], [-5.308, -3.69, -15.038], [-1.027, -0.791, -14.932], [-9.608, -6.545, -14.922], [-7.615, -4.841, -14.905], [-7.602, -2.44, -14.834], [-11.974, -7.734, -14.773], [-3.376, -5.351, -14.77], [-5.698, -0.782, -14.677], [-7.706, -8.301, -14.747], [-5.741, -6.594, -14.674], [-3.351, -2.1, -14.771], [-10.035, -3.644, -14.668], [-7.89, -6.397, -12.911], [-9.093, -2.171, -12.875], [-6.319, -8.385, -12.792], [-4.118, -1.096, -12.66], [-4.27, -6.6, -12.594], [-5.927, -4.053, -12.518], [-10.374, -5.237, -12.473], [-6.938, -0.344, -12.308], [-2.253, -2.033, -10.807], [-6.437, -8.197, -10.039], [-6.457, -3.431, -9.904], [-10.808, -4.445, -9.915], [-6.517, -0.887, -9.759], [-4.242, -0.029, -8.49], [-0.076, -0.061, -8.414], [-8.608, -4.264, -8.421], [-4.377, -4.264, -8.378], [-4.32, -6.487, -6.919], [-8.637, -6.485, -6.944], [-8.668, -2.165, -6.824], [-4.286, -2.119, -6.843], [-6.478, -2.16, -5.344], [-2.16, -2.16, -5.344], [-6.478, -6.478, -5.344], [-10.797, -6.478, -5.344], [-6.478, 0.0, -3.818], [-2.16, 0.0, -3.818], [-6.478, -4.319, -3.818], [-2.16, -4.319, -3.818], [-4.319, -4.319, -2.29], [-8.638, -4.319, -2.29], [-8.638, 0.0, -2.29], [-4.319, 0.0, -2.29], [-4.319, -2.16, -0.764], [-8.638, -2.16, -0.764], [-4.319, -6.478, -0.764], [-8.638, -6.478, -0.764], [-10.797, -6.478, 0.764], [-6.478, -6.478, 0.764], [-6.478, -2.16, 0.764], [-2.16, -2.16, 0.764], [-2.16, -4.319, 2.29], [-6.478, -4.319, 2.29], [-6.478, 0.0, 2.29], [-2.16, 0.0, 2.29], [-4.319, 0.0, 3.818], [0.0, 0.0, 3.818], [-4.319, -4.319, 3.818], [-8.638, -4.319, 3.818], [-8.638, -6.478, 5.344], [-4.319, -6.478, 5.344], [-4.319, -2.16, 5.344], [-8.638, -2.16, 5.344], [-2.118, -2.148, 6.946], [-6.516, -1.985, 6.863], [-10.804, -6.49, 6.875], [-6.482, -6.564, 6.846], [-6.567, -4.282, 8.172], [-10.378, -4.39, 8.391], [-10.987, -8.569, 8.537], [-6.411, -8.589, 8.541], [-4.176, -4.276, 9.19], [-8.699, -8.459, 9.915], [-8.076, -4.683, 10.315], [-4.389, -8.461, 10.427], [-4.33, -2.305, 10.981], [-4.88, -5.661, 11.292], [-9.334, -2.532, 11.306], [-9.535, -7.109, 12.122], [-7.097, -5.353, 12.789], [-2.769, -2.616, 12.864], [-11.557, -8.307, 12.959], [-5.163, -3.683, 12.962], [-5.276, -1.329, 13.005], [-9.464, -4.501, 13.07], [-5.222, -7.221, 13.064], [-0.911, -0.841, 13.07], [-3.122, -5.467, 13.138], [-7.55, -2.561, 13.157], [-7.567, -8.228, 13.168], [-5.357, -5.447, 15.003], [-9.668, -2.597, 15.006], [-9.713, -8.292, 15.048], [-7.726, -6.61, 15.078], [-3.366, -1.396, 15.06], [-3.362, -3.751, 15.112], [-7.662, -4.268, 15.115], [-7.694, -0.87, 15.155], [-11.998, -7.139, 15.165], [-5.685, -2.564, 15.253], [-10.01, -5.427, 15.313], [-5.723, -8.333, 15.337], [-3.59, -5.449, 17.172], [-7.905, -8.323, 17.154], [-7.889, -2.577, 17.16], [-10.233, -7.161, 17.323], [-1.6, -1.416, 17.316], [-5.914, -4.281, 17.305], [-10.233, -3.752, 17.311], [-5.919, -6.61, 17.321], [-5.908, -0.853, 17.301], [-8.235, -5.447, 17.451], [-12.573, -8.328, 17.466], [-3.924, -2.567, 17.428], [-10.441, -5.449, 19.34], [-6.123, -8.332, 19.314], [-6.115, -2.577, 19.333], [-8.454, -7.162, 19.458], [-8.456, -1.408, 19.458], [-4.132, -4.277, 19.462], [-8.454, -3.745, 19.468], [-4.132, -6.607, 19.466], [-4.129, -0.862, 19.453], [-6.474, -5.449, 19.625], [-10.792, -8.331, 19.618], [-2.164, -2.573, 19.626]]}}], "notes_on_the_results": {"notes": ["in cells 1, 2 and 3 the two interfaces together are rich in the semiconductor's anions, as the search could choose among a face's endings and add atoms; a real contact with fewer to draw on could have another barrier", "at electron barriers under 0.11 eV the Fermi level is inside r²SCAN's own conduction band, whose electrons may hold the barrier up", "the search could add or remove atoms at the chemical potentials given, as if from a reservoir, and the interface energy includes what that gained; had the two crystals been their only source, with pure elements left over, the same cells would give 1.46 J/m², or less if those elements reacted in turn"]}, "run_times": ["structure search with the learned potential PET-MAD, 3 runs (133 to 142 atoms): 651 to 961 s each on 16 vCPUs (AMD EPYC).", "r²SCAN relaxation in our DFT code, 3 runs (133 to 142 atoms): 523 to 1,143 s each on 16 vCPUs (Intel Xeon).", "r²SCAN single point in our DFT code (133 atoms): 1,125 s on 16 vCPUs (AMD EPYC).", "r²SCAN single point in our DFT code (142 atoms): 231 s on 16 vCPUs (AMD EPYC).", "r²SCAN single point in our DFT code (140 atoms): 176 s on 60 vCPUs (Intel Xeon)."]}